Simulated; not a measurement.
{"formula": "Ba2Fe2OSe2F2", "space_group": "I4/mmm", "property": "refractive index and optical absorption", "method": {"name": "r²SCAN by independent particles, moved to HSE06's gap, without excitons, local fields, phonons or spin–orbit coupling", "program": "dft", "known_error": "We have no test on magnets, and in our tests on 54 other crystals with direct gaps over 1.2 eV, it missed the refractive index measured below the gap by 3% on average."}, "notes": ["The onsets share the error of HSE06's gap. In our tests on 44 magnetic insulators of 3d metals, HSE06 missed the measured gap, mostly an edge of absorption, by 0.7 eV on average, and was usually too wide.", "The remaining notes are on the crystal's structure and ground state.", "r²SCAN can choose the wrong magnetic order, or give one to a crystal that really has none.", "r²SCAN puts the magnetic metals Cr, Fe and Co too low in energy beside many of their compounds, so this crystal's energy above the hull may be too high."], "caution": "Some of these results are doubtful; see the notes after them.", "values": {"refractive_index_at_long_wavelengths": 2.12, "electronic_permittivity": 4.49, "refractive_index_at_589_nm": 2.19, "refractive_index_at_589_nm_by_polarisation": {"across c": 2.25, "along c": 2.08}, "birefringence_at_long_wavelengths": 0.132, "birefringence_at_589_nm": 0.169, "abbe_number": 20, "onset_of_direct_absorption_at_1_per_μm_eV": 3.32, "onset_above_band_gap_eV": 0.23, "onset_of_direct_absorption_at_10_per_μm_eV": 3.38, "direct_absorption_at_589_nm_per_μm": 0, "efficiency_of_an_ideal_solar_cell_0.5_μm_thick_by_direct_absorption_percent": 1.8}, "structure": {"cell": {"a": 4.175, "c": 19.726}, "sites": [["Ba", "4e", 0, 0, 0.1695], ["Fe", "4c", 0, 0.5, 0], ["O", "2a", 0, 0, 0], ["Se", "4e", 0, 0, 0.4116], ["F", "4d", 0, 0.5, 0.25]], "relaxed_in": "r²SCAN", "starting_structure": "a measured one from the Crystallography Open Database"}, "ground_state": {"method": "r²SCAN", "program": "dft", "energy_above_hull_meV_per_atom": 31, "magnetic_order": "antiferromagnetic"}, "notes_on_the_results": {"notes": ["Every transition is moved up by 2.39 eV, which makes the least direct gap 3.17 eV, as in HSE06. The band gap in HSE06 is 3.09 eV, and without phonons nothing is absorbed between the two.", "The transition across r²SCAN's least direct gap is forbidden or nearly so: its Kane energy 2|p|²/m is under 0.01 eV. The first transition at that point whose mean Kane energy is 1 eV or more lies 2.67 eV higher.", "Some polarisation reaches 1 per μm at 3.32 eV, and at 3.87 eV all of them do, a spread of 0.56 eV. By axis, it is first reached at 3.32 eV across c and 3.87 eV along c. In between, the strongest absorption falls back to 0.10 per μm, at 3.64 eV.", "Up to 10 eV, the mean ε₂, smoothed, has 7 peaks, of which the lowest in energy and the most prominent are 0.77 at 3.4 eV, 2.7 at 4.5 eV, 3.6 at 5.7 eV and 6.1 at 7.9 eV.", "Sunlight (AM1.5G) offers 1.4 mA/cm² above the band gap of 3.09 eV, of which a film 500 nm thick on a mirror, with no reflection at its front, absorbs 0.7 by direct transitions. With only the radiative loss of a perfect absorber with that gap, a film's efficiency would be 1.8%. That is as uncertain as the absorption near the edge.", "The shift exceeds the gap that it corrects, so the strength of the absorption near the edge is uncertain. Where that absorption is strong, the index is uncertain too, even at long wavelengths. In a magnet one shift for all transitions is crude, and those within an ion's own shell, which colour many such crystals, are missing.", "The remaining notes are on the crystal's structure and ground state.", "Without a U, the gap in r²SCAN of a compound with moments on an open d shell can be several times too narrow."]}, "run_times": {"this_property": ["HSE06 single point with band energies (36 atoms, 12 k-points, bands at 6 k-points, spin-polarised): 74 s on 32 vCPUs (AMD EPYC).", "r²SCAN single point with independent-particle optics, 2 runs (36 atoms, 98 k-points, spin-polarised): 73 s (1 k-point for the optics, 130 empty bands) and 1.7 h (214 empty bands) on 16 vCPUs (AMD EPYC).", "Together these used 28 vCPU-hours."]}}